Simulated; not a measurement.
{"formula": "C8H7BrO", "space_group": "Cc", "property": "electric field gradients and quadrupole couplings", "method": {"name": "r²SCAN+rVV10", "program": "dft", "known_error": "In our tests on 74 crystals, 83 quadrupole couplings of various elements lay typically 10% from the measured ones, and within 25% four times in five, though small ones can be far off."}, "notes": ["The gradients are for atoms at rest. Vzz is the tensor's principal value of largest size. A coupling is the size of eQVzz/h, for the isotope's tabulated quadrupole moment Q (Stone, IAEA, INDC(NDS)-0833, 2021). A site's number counts its element's sites in the structure's order.", "Our tests had no ²H. Where water or a CH₃, NH₃ or NH₄ group turns, a measured coupling is an average, and can be far smaller.", "The remaining notes are on the crystal's structure and ground state.", "In a crystal of molecules, the gap in r²SCAN+rVV10 was typically 35 to 45% narrower than by G₀W₀ in our tests."], "caution": "Some of these results are doubtful; see the notes after them.", "values": {"sites": {"C1": {"Vzz_1e21_V_per_m2": 2.62, "asymmetry": 0.23}, "C2": {"Vzz_1e21_V_per_m2": 3.53, "asymmetry": 0.09}, "C3": {"Vzz_1e21_V_per_m2": 3.4, "asymmetry": 0.0}, "C4": {"Vzz_1e21_V_per_m2": 2.36, "asymmetry": 0.3}, "C5": {"Vzz_1e21_V_per_m2": 5.17, "asymmetry": 0.19}, "C6": {"Vzz_1e21_V_per_m2": -0.72, "asymmetry": 0.91}, "C7": {"Vzz_1e21_V_per_m2": -3.56, "asymmetry": 0.29}, "C8": {"Vzz_1e21_V_per_m2": 2.55, "asymmetry": 0.25}, "H1": {"Vzz_1e21_V_per_m2": 2.83, "asymmetry": 0.03, "isotope": "2H", "quadrupole_coupling_size_MHz": 0.196, "highest_NQR_line_MHz": 0.148}, "H2": {"Vzz_1e21_V_per_m2": 2.84, "asymmetry": 0.06, "isotope": "2H", "quadrupole_coupling_size_MHz": 0.197, "highest_NQR_line_MHz": 0.151}, "H3": {"Vzz_1e21_V_per_m2": 2.73, "asymmetry": 0.02, "isotope": "2H", "quadrupole_coupling_size_MHz": 0.188, "highest_NQR_line_MHz": 0.142}, "H4": {"Vzz_1e21_V_per_m2": 2.78, "asymmetry": 0.04, "isotope": "2H", "quadrupole_coupling_size_MHz": 0.192, "highest_NQR_line_MHz": 0.146}, "H5": {"Vzz_1e21_V_per_m2": 2.84, "asymmetry": 0.03, "isotope": "2H", "quadrupole_coupling_size_MHz": 0.196, "highest_NQR_line_MHz": 0.149}, "H6": {"Vzz_1e21_V_per_m2": 2.86, "asymmetry": 0.07, "isotope": "2H", "quadrupole_coupling_size_MHz": 0.197, "highest_NQR_line_MHz": 0.151}, "H7": {"Vzz_1e21_V_per_m2": 2.86, "asymmetry": 0.06, "isotope": "2H", "quadrupole_coupling_size_MHz": 0.198, "highest_NQR_line_MHz": 0.152}, "O": {"Vzz_1e21_V_per_m2": -17.9, "asymmetry": 0.25, "isotope": "17O", "quadrupole_coupling_size_MHz": 11.1, "highest_NQR_line_MHz": 3.28}, "Br": {"Vzz_1e21_V_per_m2": 74.6, "asymmetry": 0.14, "Vzz_axis": "towards a neighbouring C", "isotope": "79Br", "quadrupole_coupling_size_MHz": 557, "highest_NQR_line_MHz": 279}}}, "structure": {"cell": {"a": 18.412, "b": 6.743, "c": 5.795, "beta": 95.91}, "sites": [["C", "4a", 0, 0.1784, 0], ["C", "4a", 0.0335, 0.3209, 0.5731], ["C", "4a", 0.0723, 0.1932, 0.9543], ["C", "4a", 0.0898, 0.2627, 0.7397], ["C", "4a", 0.1667, 0.2711, 0.6826], ["C", "4a", 0.226, 0.2254, 0.8719], ["C", "4a", 0.4452, 0.2629, 0.3315], ["C", "4a", 0.4611, 0.1904, 0.1175], ["H", "4a", 0.0476, 0.3758, 0.4079], ["H", "4a", 0.1147, 0.1517, 0.0891], ["H", "4a", 0.2263, 0.0659, 0.909], ["H", "4a", 0.2175, 0.3027, 1.0321], ["H", "4a", 0.2787, 0.2663, 0.8172], ["H", "4a", 0.4175, 0.1447, -0.0116], ["H", "4a", 0.4864, 0.3776, 0.6651], ["O", "4a", 0.1804, 0.3091, 0.4847], ["Br", "4a", 0.3468, 0.2813, 0.398]], "relaxed_in": "r²SCAN+rVV10", "starting_structure": "a measured one from the Crystallography Open Database"}, "ground_state": {"method": "r²SCAN+rVV10", "program": "dft", "energy_above_hull_meV_per_atom": 197, "magnetic_order": "none"}, "notes_on_the_results": {"notes": ["Among the atoms of Br, Vzz lies along 2 different directions.", "By Löwdin's projections, Br's p orbital along the axis of Vzz holds 1.18 electrons, and the two across it 1.94 each on average. These counts move charge from anions to cations, so they compare only between sites with like neighbours, and to about 0.03 electron. In our tests such counts followed large changes of a gradient, but not always those of about 10%.", "Where the asymmetry is near 1, Vzz's sign and axis say little.", "The remaining notes are on the crystal's structure and ground state.", "Its volume ends 6% smaller than in the measured structure from which it began. The calculation leaves out thermal and zero-point expansion."]}, "run_times": {"this_property": ["r²SCAN+rVV10 single point with electric field gradients (34 atoms, 120 k-points): 18 s on 16 vCPUs (AMD EPYC).", "r²SCAN+rVV10 single point (34 atoms, 120 k-points): 22 s on 16 vCPUs (AMD EPYC).", "Together these used 11 vCPU-minutes."]}}